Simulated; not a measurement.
{"formula": "SrVI4", "space_group": "C2/m", "property": "effective masses", "method": {"name": "r²SCAN+U+rVV10 without spin–orbit coupling or phonons, as the bare bands' conductivity masses, averaged over each edge's carriers at 300 K", "program": "The DFT code and BoltzTraP2 26.3.1"}, "notes": ["The layers lie in the bc plane.", "A carrier's mass is the harmonic mean over directions.", "The distance to the next band is the least at one k-point, among the states within 0.1 eV of the edge.", "A density-of-states mass is that of one band with both spins which would hold as many carriers.", "Spin–orbit coupling on its heavy atoms can change the masses markedly.", "The moments are held in their order, which a real crystal may have lost at 300 K. Another order, even of nearly the same energy, can halve or double a heavy mass.", "These masses can depend strongly on the U, and with the same U two codes differed by a quarter in one of our tests. Real carriers in such a crystal may hop as small polarons, which are left out.", "Coordinates of k are in the reciprocal axes of the conventional cell.", "The remaining notes are on the crystal's structure and ground state.", "In our tests on five chlorides and bromides, the gap in r²SCAN with a U was up to 1.5 eV too narrow.", "r²SCAN+U+rVV10 can choose the wrong magnetic order, or give one to a crystal that really has none."], "caution": "Some of these results are doubtful; see the notes after them.", "values": {"electron_mass_mₑ": 2.6, "electron_masses_by_direction_mₑ": {"along b": 1.1, "at 6° from c": 4.5, "at 6° from the normal to the bc plane": 25}, "electron_mass_within_layers_mₑ": 1.8, "electron_density_of_states_mass_mₑ": 6.2, "effective_density_of_conduction_states_at_300_K_per_cm3": 3.9e+20, "conduction_bottom_at": "near k = (0.51, 0.21, 0.17)", "distance_to_the_next_conduction_band_of_its_spin_eV": 0.03, "distance_to_the_conduction_bottom_of_the_other_spin_eV": 0.36, "hole_mass_mₑ": 4.4, "hole_masses_by_direction_mₑ": {"at 3° from c": 3.1, "along b": 3.3, "at 3° from the normal to the bc plane": 16}, "hole_mass_within_layers_mₑ": 3.2, "hole_density_of_states_mass_mₑ": 3.1, "effective_density_of_valence_states_at_300_K_per_cm3": 1.4e+20, "valence_top_at": "zone-boundary point k = (1, 0, −0.5)", "distance_to_the_next_valence_band_of_its_spin_eV": 0.04, "distance_to_the_valence_top_of_the_other_spin_eV": 0.53}, "structure": {"cell": {"a": 13.917, "b": 4.347, "c": 7.785, "beta": 101.69}, "sites": [["Sr", "2a", 0, 0, 0], ["V", "2d", 0, 0.5, 0.5], ["I", "4i", 0.1197, 0, 0.4043], ["I", "4i", 0.3691, 0, 0.158]], "relaxed_in": "r²SCAN+U+rVV10 (U = 1 eV on V)", "starting_structure": "a calculated one from the Alexandria database"}, "ground_state": {"method": "r²SCAN+U+rVV10", "program": "dft", "energy_above_hull_meV_per_atom": 49, "magnetic_order": "ferromagnetic", "kind_of_order_is_decided_in_this_method": false}, "notes_on_the_results": {"notes": ["The remaining notes are on the crystal's structure and ground state.", "The magnetic order is undecided, since the lowest states are too close to rank with confidence.", "The gap depends on the order: in r²SCAN+U+rVV10 and on the same k-points, another state, with opposed spins and no net moment, has a gap that is 0.08 eV wider."], "on_the_method": {"known_error": "We have no test on magnets or on bands as narrow as its holes', whose masses depend strongly on the functional and the U, and whose real carriers often hop as small polarons."}}, "run_times": {"this_property": ["r²SCAN+U+rVV10 single point with band energies, 6 runs (6 atoms, 192 k-points, spin-polarised): from 14 s (bands at 1 k-point) to 36 s (bands at 273 k-points) on 16 vCPUs (Intel Xeon), summing to 2.6 min.", "BoltzTraP2, band interpolation and Boltzmann transport (6 atoms, 6 bands, 583 irreducible k-points): 10 s on 4 vCPUs (AMD EPYC).", "Together these used 43 vCPU-minutes."]}}